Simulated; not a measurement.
{"formula": "Zr7O11N2", "space_group": "P1", "property": "piezoelectric response", "method": {"name": "r²SCAN, from the Berry phases and stresses of strained cells, the Born charges and the vibrations at Γ, at 0 K", "program": "dft", "known_error": "In our tests of r²SCAN on three crystals like wurtzite, d₃₃ was 2 to 20% from the measured one, and a soft crystal's coefficients, or those whose electrons' and atoms' parts largely cancel, can be much further off."}, "notes": ["The coefficients are the independent ones of one domain, in Voigt's notation, with x along a and y in the plane of a and b. e is for a held strain, and d for a free crystal. Both change sign in the inverted crystal.", "The remaining notes are on the crystal's structure and ground state.", "The gap in r²SCAN is typically 20 to 30% too narrow, by our tests."], "structure": {"cell": {"a": 8.08, "b": 8.09, "c": 8.12, "alpha": 72.8, "beta": 72.28, "gamma": 72.46}, "sites": [["Zr", "1a", 0, 0, 0], ["Zr", "1a", 0.0128, 0.8403, 0.6352], ["Zr", "1a", 0.0834, 0.5769, 0.284], ["Zr", "1a", 0.1568, 0.3866, 0.9206], ["Zr", "1a", 0.2127, 0.1876, 0.5854], ["Zr", "1a", 0.3302, 0.9456, 0.2369], ["Zr", "1a", 0.3958, 0.6948, 0.8932], ["Zr", "1a", 0.4401, 0.5077, 0.5375], ["Zr", "1a", 0.5212, 0.317, 0.1823], ["Zr", "1a", 0.6052, 0.1012, 0.7932], ["Zr", "1a", 0.6917, 0.8857, 0.4111], ["Zr", "1a", 0.7474, 0.702, 0.0441], ["Zr", "1a", 0.8064, 0.491, 0.7146], ["Zr", "1a", 0.893, 0.2254, 0.3389], ["O", "1a", 0.1144, 0.0537, 0.4419], ["O", "1a", 0.1201, 0.144, 0.1164], ["O", "1a", 0.2007, 0.9408, 0.7674], ["O", "1a", 0.2087, 0.8007, 0.1162], ["O", "1a", 0.2517, 0.7353, 0.4468], ["O", "1a", 0.2734, 0.5959, 0.7648], ["O", "1a", 0.2855, 0.4717, 0.0779], ["O", "1a", 0.308, 0.4175, 0.392], ["O", "1a", 0.442, 0.0655, 0.4048], ["O", "1a", 0.4829, 0.1453, 0.0586], ["O", "1a", 0.5147, 0.871, 0.9381], ["O", "1a", 0.5668, 0.7644, 0.2734], ["O", "1a", 0.5793, 0.7004, 0.6296], ["O", "1a", 0.6401, 0.3881, 0.3508], ["O", "1a", 0.6489, 0.351, 0.6932], ["O", "1a", 0.7791, 0.1266, 0.1886], ["O", "1a", 0.8849, 0.7921, 0.1945], ["O", "1a", 0.9213, 0.6901, 0.509], ["O", "1a", 0.9503, 0.5985, 0.8249], ["O", "1a", 0.9504, 0.4746, 0.1572], ["O", "1a", 0.9843, 0.3671, 0.4853], ["O", "1a", 0.9962, 0.263, 0.8232], ["N", "1a", 0.3509, 0.2653, 0.7179], ["N", "1a", 0.6274, 0.5181, 0.9774], ["N", "1a", 0.7751, 0.0211, 0.5471], ["N", "1a", 0.8458, 0.9315, 0.8737]], "relaxed_in": "r²SCAN", "starting_structure": "a calculated one from the Materials Project"}, "values": {"largest_longitudinal_e_C_per_m2": 1.51, "largest_longitudinal_d_pC_per_N": 9.5, "largest_shear_d_pC_per_N": 17.9, "size_of_hydrostatic_d_pC_per_N": 5.1, "largest_longitudinal_g_mV_m_per_N": 33.1, "largest_thickness_coupling_k2_percent": 2.6, "largest_shear_thickness_coupling_k2_percent": 5.8, "largest_clamped_film_e31f_C_per_m2": 1.64, "largest_harvesting_figure_GPa": 9.7, "e_C_per_m2": {"e11": -0.99, "e12": -0.67, "e13": -0.53, "e14": -0.14, "e15": -0.35, "e16": -0.33, "e21": -0.44, "e22": 0.06, "e23": -0.3, "e24": 0.19, "e25": -0.23, "e26": -0.44, "e31": 0.21, "e32": 0.88, "e33": 0.91, "e34": -0.06, "e35": -0.89, "e36": 0.0}, "d_pC_per_N": {"d11": -3.1, "d12": -0.9, "d13": 0.4, "d14": -2.4, "d15": -6.2, "d16": -4.8, "d21": -1.7, "d22": 0.6, "d23": -0.2, "d24": 1.9, "d25": -3.4, "d26": -5.9, "d31": -3.0, "d32": 2.0, "d33": 4.4, "d34": -2.4, "d35": -14.4, "d36": 0.2}}, "ground_state": {"method": "r²SCAN", "program": "dft", "energy_above_hull_meV_per_atom": 36, "magnetic_order": "none"}, "notes_on_the_results": {"notes": ["Elastic constants, with the atoms free and no field: C₁₁ = 395, C₁₂ = 112, C₁₃ = 127, C₂₂ = 404, C₂₃ = 103, C₃₃ = 368, C₄₄ = 76.3, C₅₅ = 83.5 and C₆₆ = 75.4 GPa, among others.", "The longitudinal e is largest in size along (x, y, z) = (−0.47, −0.25, 0.85), at +1.51 C/m². Of that, −0.02 comes from the electrons with the atoms held, and +1.53 from the atoms' shifts.", "A plate's most nearly longitudinal thickness vibration has a coupling k² of up to 2.6%, with the plate's normal along (x, y, z) = (0.81, 0.40, 0.44). Along it, the static permittivity with the cell held is 30.6, and the stiffness against stretching is 294 GPa. A shear thickness vibration's k² is up to 5.8%, with the normal along (x, y, z) = (0.28, 0.18, 0.94). Its motion is along (x, y, z) = (0.94, 0.20, −0.28), with an e of 1.03 C/m² in size and a stiffness at zero field of 60.3 GPa. The static permittivity along that normal is 32.0.", "In a film that its substrate holds in the plane, the transverse coefficient e₃₁,f, which is the charge on its faces for a stretch in the plane, is up to 1.64 C/m² in size, with the film's normal along (x, y, z) = (0.61, 0.11, 0.79). With that normal, e₃₁,f is +1.64 C/m² for a stretch along (x, y, z) = (0.79, −0.08, −0.60), against +0.79 for one across that. Of the +1.64, −0.05 comes from the electrons with the atoms held, and +1.69 from the atoms' shifts. The harvesting figure e₃₁,f²/ε is up to 9.7 GPa, with the normal along (x, y, z) = (0.62, 0.08, 0.78), where the film's relative permittivity is 31.3.", "In size, the largest longitudinal d is 9.5 pC/N, along (x, y, z) = (0.78, 0.31, 0.54). The largest voltage coefficient g of a plate with electrodes on its faces, which is d over the free crystal's permittivity, both along its normal, is 33.1 mV m/N, along (x, y, z) = (0.80, 0.28, 0.54). The largest shear coefficient of any cut is 17.9 pC/N in size, with the field along (x, y, z) = (0.27, 0.13, 0.96), and the shear in a plane that contains the field. The hydrostatic coefficient, which is the polarisation that an equal pressure on all sides gives, is 5.1 pC/N in size."]}, "run_times": {"this_property": ["r²SCAN DFPT Γ-point phonons, permittivity and Born charges with their ground state (40 atoms, 3×3×3 k-mesh, further k-points of its own for the field's response): 5.8 min on 16 vCPUs (Intel Xeon 6975P-C).", "r²SCAN single point with Berry-phase polarisation, 13 runs (40 atoms, 3×3×3 k-mesh): 14 to 67 s each on 16 vCPUs, summing to 6.0 min.", "Together these used 3.1 vCPU-hours."]}}